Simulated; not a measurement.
{"formula": "In2WO4", "space_group": "P-3m1", "property": "core-level shift in X-ray photoemission", "of": {"line": "O 1s", "reference": "IrO₂, in space group 136"}, "method": {"name": "r²SCAN without a U or spin–orbit coupling, with a core electron taken out of one atom in a supercell of 84 atoms, and the valence electrons relaxed (ΔSCF). Our own script subtracts the reference crystal's result", "program": "VASP 6.6.1, with our DFT code and pydefect 0.10.1 for a charged supercell's images", "known_error": "In our tests on 16 lines of oxides with a gap, 11 shifts were 0.4 to 1.5 eV above the measured ones, by 1.1 on average, and the others, which were Ti's and those of the narrow-gap Bi₂O₂Se, were up to 0.8 below them."}, "notes": ["The hole leaves the supercell charged. The screening part includes a correction of +0.31 eV for its periodic images, with the electrons' permittivity of 4.6 to 5.2 that our DFT code gives in r²SCAN.", "Counted from the valence band's top, as the known error's measurements of such crystals are too, a shift tells as much of that top as of the atom's charge. Counted from the Fermi level, as most spectra are, the line would lie higher by up to that top's real distance from the conduction band. The top is r²SCAN's, whose error differs between kinds of state, so a small shift between two crystals with unlike tops may be the functional's.", "The sites of O are numbered as the structure lists them, and a value without a site is the mean over its atoms.", "A positive shift is a higher binding energy than the reference's. The initial-state part is from the level's depth in the ground state, and the screening part is positive where the hole is screened less well than in the reference. Satellites, vibrations and surfaces are left out.", "The level's depth is from the crystal's own cell, and the screening part from two runs of the supercell with the same settings, with the hole and without. There the hole's atom is a species of its own, and the others may have softer PAW files.", "The reference was calculated at its measured structure.", "The remaining notes are on the crystal's structure and ground state.", "In our tests on oxides, the gap in r²SCAN with a U missed measured ones by 0.5 eV on average, and was about as often too wide as too narrow."], "caution": "The crystal's structure or ground state is in some doubt; see the notes after the results.", "values": {"binding_energy_from_the_valence_band_top_eV": 529.7, "binding_energy_shift_eV": -0.3, "initial_state_part_eV": -1.4, "screening_part_eV": 1.1, "binding_energy_from_the_valence_band_top_by_site_eV": {"O1": 529.87, "O2": 529.64}, "binding_energy_shift_by_site_eV": {"O1": -0.13, "O2": -0.36}, "initial_state_part_by_site_eV": {"O1": -1.31, "O2": -1.43}, "screening_part_by_site_eV": {"O1": 1.18, "O2": 1.07}, "counted_from": "the valence band's top", "reference_counted_from": "the Fermi level"}, "structure": {"cell": {"a": 6.162, "c": 8.229}, "sites": [["In", "1a", 0, 0, 0], ["In", "1b", 0, 0, 0.5], ["In", "2d", "1/3", "2/3", 0.1839], ["W", "2d", "1/3", "2/3", 0.6731], ["O", "2d", "1/3", "2/3", 0.454], ["O", "6i", 0.1766, 0.8234, 0.7461]], "relaxed_in": "r²SCAN+U (U = 3 eV on W)", "starting_structure": "a guess, made by putting other elements into another crystal's structure, and relaxing or resizing it with learned potentials"}, "ground_state": {"method": "r²SCAN+U", "program": "our DFT code", "energy_above_hull_meV_per_atom": 228, "magnetic_order": "none"}, "notes_on_the_results": {"notes": ["The remaining notes are on the crystal's structure and ground state.", "The lowest calculated mixture of competing phases rests on the fitted energy of W, with which that metal's compounds are usually off by 0.1 eV for each of its atoms, and seldom by over 0.3. Alloys and other metal-rich compounds of W are left out in r²SCAN+U, and one of them might lower the mixture."]}, "run_times": {"this_property": ["Our DFT code, r²SCAN DFPT permittivity and Born charges with their ground state (14 atoms, 100 k-points, further k-points of its own for the field's response): 14 s on 16 vCPUs (AMD EPYC).", "pydefect, image-charge correction: 2 s on 4 vCPUs (AMD EPYC).", "Its runs, timed or not, include those on its reference."]}}